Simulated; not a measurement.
{"formula": "NpBPO", "space_group": "Pmc2_1", "property": "band gap", "method": {"name": "HSE06, without phonons or spin–orbit coupling", "program": "dft", "known_error": "In our tests HSE06 left no gap in two magnets that are measured to have one of about 1 eV or more."}, "notes": ["The calculation keeps the crystal's symmetry, so it could miss a gap that needs orbitals or charges to order, or atoms to pair.", "The remaining notes are on the crystal's structure and ground state.", "A partly filled 5f shell has several states in r²SCAN, and a calculation can end in one that is up to 0.1 eV per atom above the lowest, with another gap and another ranking of the magnetic orders. In our tests, r²SCAN's volumes for metals with moments on uranium, plutonium or americium ran from 6% too small to 15% too large. An order of the 5f electrons can distort a crystal far more here than it really does: in our tests it strained a cubic one by 3.5%.", "The ground state's moments on neptunium are the spins alone, without the orbital moments that spin–orbit coupling brings. The real moments on neptunium, and their order, may be quite different, and in many such metals they vanish.", "DFT can miss strong correlation in the 5f bands of neptunium, so the real states at the Fermi level may be quite different.", "r²SCAN can give a metal moments that are too large, or that the real one lacks, and can choose the wrong order."], "caution": "The crystal's structure or ground state is in some doubt; see the notes after the results.", "values": {"band_gap_eV": 0.0}, "structure": {"cell": {"a": 3.284, "b": 7.024, "c": 5.806}, "sites": [["Np", "2a", 0, 0.2371, 0], ["B", "2b", 0.5, 0.3337, 0.4478], ["P", "2a", 0, 0.1847, 0.4896], ["O", "2b", 0.5, 0.4718, 0.9384]], "relaxed_in": "r²SCAN", "starting_structure": "a calculated one from the Open Quantum Materials Database"}, "ground_state": {"method": "r²SCAN", "program": "dft", "energy_above_hull_meV_per_atom": 522, "band_gap_eV": 0.0, "band_gap_with_spin_orbit_eV": 0.0, "magnetic_order": "antiferromagnetic"}, "notes_on_the_results": {"notes": ["The valence and conduction bands overlap, by at least 0.16 eV.", "The remaining notes are on the crystal's structure and ground state.", "In its magnetic order, a distortion shifts atoms by up to 0.03 Å, which is averaged out in the structure that is given.", "The ground state's bands, in r²SCAN, touch or overlap only slightly, and that functional can close a real gap."]}, "run_times": {"this_property": ["HSE06 single point with band energies, 2 runs (32 atoms, 45 k-points, bands at 11 k-points, spin-polarised): 40 to 58 min each on 32 vCPUs (Intel Xeon).", "PBEsol+U single point, 3 runs (32 atoms, 9 k-points, spin-polarised): 2.9 to 8.4 min each on 4 vCPUs (Intel Xeon), summing to 14 min.", "PBEsol+U search for the lowest filling of the orbitals (32 atoms, 9 k-points, spin-polarised, light settings): 11 min on 4 vCPUs (Intel Xeon).", "Together these used 54 vCPU-hours."]}}